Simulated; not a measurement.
{"formula": "Ag2MgP2S6", "space_group": "C2/c", "property": "Bader charges", "method": {"name": "r²SCAN+rVV10, with Bader's analysis of the density", "program": "our DFT code", "known_error": "In our tests on over 100 crystals, our DFT code's and VASP's mean charges of an element differed by 0.01 e in the median, and by about 0.3 e at most, in perchlorates, where our DFT code's match a calculation with all the electrons."}, "notes": ["A Bader charge is not an oxidation state: in a salt it's usually smaller, and in an alloy it also counts how the atoms share the space.", "Our own script averages the atoms' charges, and gives any maximum of the density on a bond between two like atoms of a non-metal or metalloid to those atoms.", "The remaining notes are on the crystal's structure and ground state.", "r²SCAN+rVV10 puts Cu's and Ag's filled d levels too high, so such a compound's gap is typically 0.6 to 1.1 eV too narrow, and can close."], "structure": {"cell": {"a": 6.327, "b": 10.947, "c": 13.342, "beta": 98.81}, "sites": [["Ag", "8f", 0.0412, 0.0821, 0.3651], ["Mg", "4e", 0, 0.4176, 0.25], ["P", "8f", 0.0302, 0.2507, 0.835], ["S", "8f", 0.0648, 0.4168, 0.6198], ["S", "8f", 0.1483, 0.1125, 0.618], ["S", "8f", 0.1508, 0.2768, 0.1226]], "relaxed_in": "r²SCAN+rVV10", "starting_structure": "a calculated one from the Alexandria database"}, "values": {"mean_charges_e": {"Ag": 0.42, "Mg": 1.7, "P": 1.24, "S": -0.84}, "mean_basin_volumes_Å3": {"Ag": 21.2, "Mg": 5.8, "P": 11.2, "S": 26.3}}, "ground_state": {"method": "r²SCAN+rVV10", "program": "our DFT code", "energy_above_hull_meV_per_atom": 0, "magnetic_order": "none"}, "run_times": {"this_property": ["Our DFT code, r²SCAN+rVV10 single point with Bader charges (22 atoms, 108 k-points): 21 s on 16 vCPUs (AMD EPYC)."]}}